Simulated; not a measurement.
{"formula": "C16H6O8Pb2", "space_group": "C2/m", "property": "spin–orbit splittings at the band edges", "method": {"name": "r²SCAN with spin–orbit coupling", "program": "dft", "known_error": "In our tests on 11 semiconductors with no atom heavier than tellurium, r²SCAN's split-off energies were typically 5% under the measured ones (in Carrier and Wei, arXiv:cond-mat/0403409), while its gaps are usually too narrow, and its spin splittings have had only one test against measurement (Sakano et al., arXiv:1205.3005)."}, "notes": ["The bands, and so the gap, were made self-consistent with spin–orbit coupling, with no atom moved.", "The crystal has an inversion, which with time reversal keeps every level twofold, so no band's spins are split.", "Coordinates of k are in the reciprocal axes of the conventional cell.", "The remaining notes are on the crystal's structure and ground state.", "The gap in r²SCAN+rVV10 is typically 20 to 30% too narrow, by our tests."], "structure": {"cell": {"a": 9.13, "b": 18.686, "c": 4.608, "beta": 117.89}, "sites": [["Pb", "4g", 0, 0.2254, 0], ["H", "4i", 0.113, 0, 0.396], ["H", "8j", 0.0911, 0.3847, 0.7246], ["C", "4i", 0.1986, 0, 0.6556], ["C", "4i", 0.4344, 0, 0.3263], ["C", "8j", 0.1305, 0.4361, 0.8449], ["C", "8j", 0.1889, 0.1323, 0.6407], ["C", "8j", 0.2466, 0.4358, 0.1757], ["O", "8j", 0.1202, 0.1274, 0.3308], ["O", "8j", 0.2047, 0.1908, 0.7917]], "relaxed_in": "r²SCAN+rVV10", "starting_structure": "a measured one from the Crystallography Open Database"}, "values": {"r²SCAN_gap_without_the_coupling_eV": 2.65, "r²SCAN_gap_with_the_coupling_eV": 2.64, "valence_top_at": "zone-boundary point k = (0.5, 0.5, −0.5)", "conduction_bottom_at": "zone-boundary point k = (0.5, 0.5, −0.5)", "valence_spin_splitting_meV": 0, "valence_spin_splitting_coefficient_α_eV_Å": 0, "conduction_spin_splitting_meV": 0, "conduction_spin_splitting_coefficient_α_eV_Å": 0}, "ground_state": {"method": "r²SCAN+rVV10", "program": "dft", "energy_above_hull_meV_per_atom": 172, "magnetic_order": "none"}, "notes_on_the_results": {"notes": ["Without the coupling, neither edge is a threefold level that lies clear of the other bands, so no split-off energy is given."]}, "run_times": {"this_property": ["r²SCAN single point (32 atoms, 36 k-points): 16 s on 4 vCPUs (AMD EPYC).", "r²SCAN single point (32 atoms, 120 k-points): 10 s on 16 vCPUs (AMD EPYC).", "r²SCAN single point with band energies, 3 runs (32 atoms, 36 k-points): from 9 s (bands at 33 k-points) to 14 s (bands at 99 k-points) on 16 vCPUs (AMD EPYC), summing to 32 s.", "r²SCAN+SOC single point with band energies (32 atoms, 36 k-points, with a search for the band edges over many further k-points): 20 s on 16 vCPUs (AMD EPYC).", "Together these used 18 vCPU-minutes."]}}